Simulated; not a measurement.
{"formula": "AlAs", "crystal": "AlAs", "space_group": "F-43m", "property": "how much a point defect lowers the lattice thermal conductivity", "of": {"defect": "Si on Al's site", "site": "4a (0, 0, 0)", "charge": 1, "unpaired_electrons": 0, "guest's_distance_from_that_site_in_r²SCAN_Å": 0.0, "masses_amu": {"Si": 28.1, "Al": 27.0}, "1e20_per_cm3_as_percent_of_the_atoms": 0.23}, "series": ["Defects on Al's site in AlAs, at a charge of +1, as scatterers of heat", "Si on Al's site in AlAs, at each charge, as a scatterer of heat", "Si on Al's site in different crystals, at a charge of +1, as a scatterer of heat"], "method": {"programs": "VASP 6.6.1 for the forces, phono3py 4.13 for three-phonon scattering and the Boltzmann equation, FourPhonon 1.3 for four-phonon scattering, and our own scripts for the sum over the three lowest branches, isotope scattering (by Tamura's formula), relaxations, force constants and T-matrix", "steps": ["The defect's spin and starting structure were taken from a separate search of ours in VASP, among several structures.", "It was relaxed in r²SCAN in supercells of 64 and 216 sites, and from r²SCAN's structure in HSE06 and in PBEsol in 64, each at that method's own lattice constants, in a uniform background charge. Since one k-point can distort a defect in the small supercell, r²SCAN relaxed it there with 4 symmetric ones, and the force that one alone then leaves was taken out of the other two methods' relaxations. Its distances and stretching constants are given for the large supercell in r²SCAN, and for the small one in the other two.", "In each of those, force constants were calculated for the guest and its first neighbours, and for any far-moved or spin-bearing atoms and their neighbours, by moves of ±0.02 Å, with symmetry used for equivalent atoms. In r²SCAN's small supercell that was done for the nearest 17 atoms, out to about the second neighbours, and every method takes the outer ones' part from there. HSE06 and PBEsol take the change from the small supercell to the large one from r²SCAN. Further out, to about 11 Å, the change in the force constants comes from the defect's strain and the pure crystal's third-order constants.", "Each phonon's rate of scattering is the T-matrix's, which holds to all orders for one defect in an endless crystal (after Mingo and others, 2010). It's averaged over the defect's orientations, multiplied by the concentration, and added to the phonon's other rates. A rate that is given for a frequency is a weighted mean over the phonons within about 12% of it, each scaled to it as the fourth power (or within about 20% and as the square, for the pure crystal's). So near a sharp resonance it can be far from the rate at that very frequency. Mass and bonds interfere, so their separate parts don't add up to the whole. A resonance here is a frequency at which one scattering channel's phase shift rises through an odd multiple of π/2, where that channel scatters as strongly as it can. It may be sharp or very broad, and is counted only if the shift goes on by at least 0.1π before it falls back. The shifts are found with the crystal's spectrum smoothed over about 0.2% of its highest frequency, so a resonance that needs a sharper feature of that spectrum, such as a flat band's edge, isn't counted. In 200 tests on coarser grids of frequencies and wavevectors, 96% gave the same result within 3%. In the others the lowest resonance moved by up to 60%, or was found on only one grid.", "The pure crystal was relaxed in each method, at 0 K and with no thermal expansion. HSE06's was relaxed in r²SCAN with the hybrid's change in the forces and stress added, as found in a supercell of 64 atoms.", "Its harmonic force constants come from moving each atom by ±0.02 Å, in r²SCAN in a supercell of 216 atoms. HSE06's and PBEsol's are those, plus the method's own difference from r²SCAN in 64 atoms. Each supercell has one k-point, away from Γ, and a cutoff of 420 eV. The dipoles' long-range part has VASP's Born charges in PBEsol, and the electronic permittivity in r²SCAN from our DFT code. It's multiplied by 0.99 in HSE06 and 0.89 in PBEsol, as fitted to their distant force constants.", "Its third- and fourth-order constants were fitted to the forces in small, randomly shaken supercells, in r²SCAN and in PBEsol. HSE06 has no fit of its own. It takes r²SCAN's, with the third order multiplied by 1.01, the ratio of the two methods' cubic forces in one shaken supercell.", "The conductivity is the lattice's alone, with three-phonon, four-phonon and natural isotope scattering, and is a mean over directions unless one is named. Relaxation times were summed over a mesh of 29,791 wavevectors, except in the three lowest branches, which our own script summed over 6,000 distinct ones that crowd towards Γ. There the three- and four-phonon rates are interpolated, with the three-phonon ones near Γ calculated on meshes two and four times as fine. For longer waves than were calculated, both are taken to fall as the square of the frequency. What the full solution of the Boltzmann equation adds to the relaxation times' result was taken from a mesh of 9,261 wavevectors, and the tunnelling between branches was added."], "known_error": "This method missed our pass mark against measurements at 300 K. For 11 impurities that give few free carriers, r²SCAN's added thermal resistivity is typically off by a factor of 1.6, either way, where the mark was 1.5. The worst three are off by 2.5 to 3, and the conductivity itself typically by 22%. Of 21 pairs of their samples that differ clearly, 15 are in the right order. A twelfth impurity gave no result. It's much worse for dopants that give free carriers. For five in Si, 3C-SiC and GaN, the measured added resistivity is typically four times r²SCAN's, and can be far more, probably because the carriers' own scattering is left out. So these values aren't those of a crystal with that many free carriers. The change in the force constants is cut off beyond the nearest atoms, in every method alike. Against r²SCAN's own forces for a frozen sound wave, on ten dopants, that put the bonds' part of the scattering off by about 10% in the middle of the acoustic band, and by a typical factor of 1.5 (2.7 at worst) at the lowest frequencies tested, either way. Against published calculations of 12 defects, r²SCAN's added resistivity is within 40% for nine. For three shallow dopants it's about two to four times smaller than theirs, which we haven't explained."}, "results": {"r²SCAN": {"mean_conductivity_at_300_K_without_free_carriers_W_per_m_K": {"pure": 99.9, "1e17 per cm³": 99.9, "1e18 per cm³": 99.5, "1e19 per cm³": 95.9, "1e20 per cm³": 75.2, "1e21 per cm³": 39.6}, "defects_per_cm3_that_lower_it_by": {"a tenth": 2.8e+19, "half": 4.9e+20}, "with_1e20_defects_per_cm3": {"fall_at_300_K_percent": 25, "added_thermal_resistivity_at_300_K_m_K_per_kW": 3.3, "conductivity_at_300_K_with_part_of_the_scattering_W_per_m_K": {"the change of mass alone": 99.8, "the change of the bonds alone": 75.0}, "other_conductivities_W_per_m_K": {"at 200 K": {"pure": 173, "with_defects": 115}, "at 400 K": {"pure": 68.4, "with_defects": 55.5}, "at 600 K": {"pure": 39.9, "with_defects": 35.2}, "with boundaries that limit free paths to 20 nm, at 300 K": {"pure": 9.52, "with_defects": 8.56}, "with boundaries that limit free paths to 100 nm, at 300 K": {"pure": 27.6, "with_defects": 22.6}, "with boundaries that limit free paths to 1000 nm, at 300 K": {"pure": 68.7, "with_defects": 51.1}}, "below_which_half_of_the_heat_is_carried_by_relaxation_times_at_300_K": {"frequency_THz": {"pure": 2.5}, "free_path_nm": {"pure": 350}}, "mean_scattering_rates_of_phonons_at_300_K_per_ns": {"0.5 THz": {"by_the_defects": 0.0016, "by_their_mass_alone": 3.4e-06, "by_their_bonds_alone": 0.0016, "in_the_pure_crystal": 1.0}, "1 THz": {"by_the_defects": 0.029, "by_their_mass_alone": 6e-05, "by_their_bonds_alone": 0.029, "in_the_pure_crystal": 3.3}, "1.5 THz": {"by_the_defects": 0.19, "by_their_mass_alone": 0.00037, "by_their_bonds_alone": 0.2, "in_the_pure_crystal": 4.8}, "2 THz": {"by_the_defects": 1.2, "by_their_mass_alone": 0.0017, "by_their_bonds_alone": 1.2, "in_the_pure_crystal": 7.1}, "3 THz": {"by_the_defects": 16, "by_their_mass_alone": 0.018, "by_their_bonds_alone": 16, "in_the_pure_crystal": 18}, "4 THz": {"by_the_defects": 18, "by_their_mass_alone": 0.017, "by_their_bonds_alone": 19, "in_the_pure_crystal": 54}}}, "lowest_resonance": "none up to 4.5 THz, below which over 90% of the pure crystal's heat is carried", "the_guest's_neighbours": [{"to": "4 As", "distance_Å": 2.4, "stretching_constant_eV_per_Å2": 6.2}], "Al's_neighbours_in_the_pure_crystal": [{"to": "4 As", "distance_Å": 2.46, "stretching_constant_eV_per_Å2": 5.8}], "principal_stiffnesses_against_moving_that_atom_alone_eV_per_Å2": {"Si": [12.2, 12.2, 12.2], "Al in the pure crystal": [10.1, 10.1, 10.1]}}, "HSE06": {"mean_conductivity_at_300_K_without_free_carriers_W_per_m_K": {"pure": 99.6, "1e17 per cm³": 99.5, "1e18 per cm³": 99.1, "1e19 per cm³": 95.4, "1e20 per cm³": 74.5, "1e21 per cm³": 38.8}, "defects_per_cm3_that_lower_it_by": {"a tenth": 2.7e+19, "half": 4.7e+20}, "with_1e20_defects_per_cm3": {"fall_at_300_K_percent": 25, "added_thermal_resistivity_at_300_K_m_K_per_kW": 3.4, "conductivity_at_300_K_with_part_of_the_scattering_W_per_m_K": {"the change of mass alone": 99.5, "the change of the bonds alone": 74.2}, "other_conductivities_W_per_m_K": {"at 200 K": {"pure": 173, "with_defects": 114}, "at 400 K": {"pure": 68.3, "with_defects": 55.1}, "at 600 K": {"pure": 40.2, "with_defects": 35.2}, "with boundaries that limit free paths to 20 nm, at 300 K": {"pure": 9.58, "with_defects": 8.5}, "with boundaries that limit free paths to 100 nm, at 300 K": {"pure": 27.6, "with_defects": 22.2}, "with boundaries that limit free paths to 1000 nm, at 300 K": {"pure": 68.2, "with_defects": 50.2}}, "below_which_half_of_the_heat_is_carried_by_relaxation_times_at_300_K": {"frequency_THz": {"pure": 2.5}, "free_path_nm": {"pure": 360}}, "mean_scattering_rates_of_phonons_at_300_K_per_ns": {"0.5 THz": {"by_the_defects": 0.0019, "by_their_mass_alone": 3.4e-06, "by_their_bonds_alone": 0.0019, "in_the_pure_crystal": 1.1}, "1 THz": {"by_the_defects": 0.034, "by_their_mass_alone": 6.1e-05, "by_their_bonds_alone": 0.034, "in_the_pure_crystal": 3.3}, "1.5 THz": {"by_the_defects": 0.22, "by_their_mass_alone": 0.00038, "by_their_bonds_alone": 0.23, "in_the_pure_crystal": 4.5}, "2 THz": {"by_the_defects": 1.4, "by_their_mass_alone": 0.0018, "by_their_bonds_alone": 1.4, "in_the_pure_crystal": 7.2}, "3 THz": {"by_the_defects": 18, "by_their_mass_alone": 0.019, "by_their_bonds_alone": 18, "in_the_pure_crystal": 19}, "4 THz": {"by_the_defects": 21, "by_their_mass_alone": 0.018, "by_their_bonds_alone": 22, "in_the_pure_crystal": 46}}}, "lowest_resonance": "none up to 4.5 THz, below which over 90% of the pure crystal's heat is carried", "the_guest's_neighbours": [{"to": "4 As", "distance_Å": 2.39, "stretching_constant_eV_per_Å2": 6.6}], "Al's_neighbours_in_the_pure_crystal": [{"to": "4 As", "distance_Å": 2.46, "stretching_constant_eV_per_Å2": 5.9}], "principal_stiffnesses_against_moving_that_atom_alone_eV_per_Å2": {"Si": [12.8, 12.8, 12.8], "Al in the pure crystal": [10.2, 10.2, 10.2]}}, "PBEsol": {"mean_conductivity_at_300_K_without_free_carriers_W_per_m_K": {"pure": 70.6, "1e17 per cm³": 70.6, "1e18 per cm³": 70.4, "1e19 per cm³": 68.7, "1e20 per cm³": 57.4, "1e21 per cm³": 32.7}, "defects_per_cm3_that_lower_it_by": {"a tenth": 4.3e+19, "half": 7.8e+20}, "with_1e20_defects_per_cm3": {"fall_at_300_K_percent": 19, "added_thermal_resistivity_at_300_K_m_K_per_kW": 3.3, "conductivity_at_300_K_with_part_of_the_scattering_W_per_m_K": {"the change of mass alone": 70.6, "the change of the bonds alone": 57.3}, "other_conductivities_W_per_m_K": {"at 200 K": {"pure": 122, "with_defects": 90.2}, "at 400 K": {"pure": 48.3, "with_defects": 41.5}, "at 600 K": {"pure": 28.2, "with_defects": 25.8}, "with boundaries that limit free paths to 20 nm, at 300 K": {"pure": 8.2, "with_defects": 7.28}, "with boundaries that limit free paths to 100 nm, at 300 K": {"pure": 21.5, "with_defects": 17.6}, "with boundaries that limit free paths to 1000 nm, at 300 K": {"pure": 47.8, "with_defects": 37.7}}, "below_which_half_of_the_heat_is_carried_by_relaxation_times_at_300_K": {"frequency_THz": {"pure": 2.1}, "free_path_nm": {"pure": 310}}, "mean_scattering_rates_of_phonons_at_300_K_per_ns": {"0.5 THz": {"by_the_defects": 0.0023, "by_their_mass_alone": 4.3e-06, "by_their_bonds_alone": 0.0023, "in_the_pure_crystal": 1.4}, "1 THz": {"by_the_defects": 0.045, "by_their_mass_alone": 8e-05, "by_their_bonds_alone": 0.046, "in_the_pure_crystal": 3.4}, "1.5 THz": {"by_the_defects": 0.36, "by_their_mass_alone": 0.00054, "by_their_bonds_alone": 0.37, "in_the_pure_crystal": 5.1}, "2 THz": {"by_the_defects": 3.6, "by_their_mass_alone": 0.0033, "by_their_bonds_alone": 3.7, "in_the_pure_crystal": 14}, "3 THz": {"by_the_defects": 27, "by_their_mass_alone": 0.021, "by_their_bonds_alone": 28, "in_the_pure_crystal": 35}, "4 THz": {"by_the_defects": 41, "by_their_mass_alone": 0.019, "by_their_bonds_alone": 42, "in_the_pure_crystal": 43}}}, "lowest_resonance": "none up to 4.4 THz, below which over 90% of the pure crystal's heat is carried", "the_guest's_neighbours": [{"to": "4 As", "distance_Å": 2.4, "stretching_constant_eV_per_Å2": 6.2}], "Al's_neighbours_in_the_pure_crystal": [{"to": "4 As", "distance_Å": 2.46, "stretching_constant_eV_per_Å2": 5.8}], "principal_stiffnesses_against_moving_that_atom_alone_eV_per_Å2": {"Si": [11.8, 11.8, 11.8], "Al in the pure crystal": [9.6, 9.6, 9.6]}}}, "agreement": "At 300 K, 1e20 of these defects per cm³ lower the mean conductivity by 25% in r²SCAN, 25% in HSE06 and 19% in PBEsol. So the methods agree closely on the added resistivity, whose largest value is 1.04 times the smallest. Beside that of the Al that it replaces, the guest's mean stiffness is 22% higher in r²SCAN, 26% higher in HSE06 and 22% higher in PBEsol. In every method the change of the bonds alone scatters more than that of mass. None of them has a resonance in the range that was searched.", "structure": {"host": {"cell_in_Å": {"r²SCAN": {"a": 5.677}, "HSE06": {"a": 5.676}, "PBEsol": {"a": 5.682}}, "sites_in_r²SCAN": [["Al", "4a", 0.0, 0.0, 0.0], ["As", "4c", 0.25, 0.25, 0.25]], "starting_structure": "a measured one from the Crystallography Open Database"}, "the_guest's_place_in_r²SCAN_as_fractions_of_the_cell": [0.0, 0.0, 0.0], "nearby_atoms_in_r²SCAN_in_Å_from_the_guest_with_x_along_a_and_y_in_the_plane_of_a_and_b": [["Si", 0.0, 0.0, 0.0], ["As", 1.38, 1.38, 1.38], ["As", -1.38, -1.38, 1.38], ["As", -1.38, 1.38, -1.38], ["As", 1.38, -1.38, -1.38], ["Al", 2.84, 2.84, -0.03], ["Al", -2.84, -2.84, -0.03], ["Al", -2.84, -0.03, -2.84], ["Al", 0.03, 2.84, -2.84], ["Al", 2.84, -0.03, 2.84], ["Al", 0.03, -2.84, 2.84], ["Al", 2.84, -2.84, 0.03], ["Al", -0.03, -2.84, -2.84], ["Al", 2.84, 0.03, -2.84], ["Al", -2.84, 2.84, 0.03], ["Al", -2.84, 0.03, 2.84], ["Al", -0.03, 2.84, 2.84]]}, "notes": {"on all the methods": ["These values are for this defect alone, spread at random, with no clusters or precipitates. The higher concentrations may be far more than the crystal can dissolve.", "A charged defect comes with free carriers or with other defects that balance its charge, and their own scattering is left out, as is any heat that carriers conduct. For a shallow dopant, the free carriers can scatter more than the dopant does.", "The charge's pull on the ions is included only within the supercell. In 16 tests in r²SCAN, carrying it on to 11 Å by Coulomb's law typically raised the added resistivity by about 10% (from −4 to +21%), so it's probably a little low here, unless other charges screen that pull. The rates at the lowest frequencies typically rose by half, and at most nearly threefold, while some others fell. In 56 more tests it moved the lowest resonance by over 10% in about a tenth, and at most by a factor of two.", "Spin–orbit coupling is left out.", "In r²SCAN, the added resistivity at 1e20 per cm³ changes by 0.61% without the finest mesh of wavevectors, by relaxation times, and by 7.4% if the second neighbours' own force constants come from the strain alone.", "The pure crystal's own force constants and scattering rates were calculated once beforehand, in 100 core-hours, which the runs below leave out.", "VASP prints its BRMIX warning once in a charged cell's first, rough run, since that starts from neutral atoms' density. That one is harmless."]}, "run_times": ["r²SCAN relaxation in VASP, 2 runs (64 to 216 atoms): 272 to 521 s each on 32 vCPUs (AMD EPYC).", "r²SCAN relaxation in VASP (64 atoms): 58 s on 16 vCPUs (AMD EPYC).", "r²SCAN force constants in VASP (64 atoms): 664 s on 16 vCPUs (AMD EPYC).", "the change in the force constants, and the supercell's stability, 4 runs: 1 to 2 s each on 4 vCPUs (Intel Xeon).", "r²SCAN force constants in VASP, 2 runs (216 atoms): 1,035 to 1,036 s each on 32 vCPUs (AMD EPYC).", "the T-matrix, and the Boltzmann equation in phono3py, 3 runs: 257 to 277 s each on 16 vCPUs (Intel Xeon).", "the scattering's phase shifts, for any resonances, 3 runs: 79 to 86 s each on 16 vCPUs (AMD EPYC).", "HSE06 relaxation in VASP (64 atoms): 403 s on 16 vCPUs (Intel Xeon).", "HSE06 force constants in VASP (64 atoms): 911 s on 16 vCPUs (AMD EPYC).", "PBEsol relaxation in VASP (64 atoms): 44 s on 16 vCPUs (AMD EPYC).", "PBEsol force constants in VASP (64 atoms): 166 s on 16 vCPUs (AMD EPYC)."]}